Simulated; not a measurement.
{"formula": "Mg3PtAl3Si2", "space_group": "P-62m", "property": "relaxed structure and formation energy", "method": {"name": "r²SCAN", "program": "dft", "known_error": "On alloys and other crystals with few anions or none in our tests, it missed measured formation enthalpies by 0.05 eV per atom and volumes by 1.5% on average. Its competing phases and elements may have used one too. Put on one zero, their energies agreed within 0.13 meV per atom in nine of ten, but about one magnetic run in fifty ended in another state."}, "notes": ["A learned potential took the relaxation's first steps, and DFT finished it. No distortion of lower symmetry was looked for, except any that an order of spins or orbitals brings, so the crystal may be unstable against one.", "The values with spin–orbit coupling rest on a further run, with no atom moved. All the others leave it out.", "The hull is built from a list of measured and predicted phases of these elements, in the same method. Most of those were relaxed by a learned potential and then loosely by DFT, which in a few left the potential's cell as it was.", "In our tests the cohesive energies of 22 transition metals missed by 0.4 eV per atom on average, and a compound carries its elements' errors in proportion.", "The states at the Fermi level are averaged over about 0.1 eV.", "The formation energy is relative to hcp Mg, fcc Pt, fcc Al and diamond Si.", "Our list of phases has no other structure of this formula, so none was compared."], "values": {"formation_energy_eV_per_atom": -0.44, "energy_above_hull_meV_per_atom": 0, "cohesive_energy_eV_per_atom": 3.88, "band_gap_eV": 0.0, "states_at_fermi_level_per_eV_per_atom": 0.19, "unenhanced_sommerfeld_coefficient_mJ_per_K2_per_mol_of_atoms": 0.44, "density_g_per_cm3": 4.36, "volume_Å3_per_atom": 17.13, "magnetic_order": "none", "formation_energy_with_spin_orbit_eV_per_atom": -0.439, "band_gap_with_spin_orbit_eV": 0.0, "states_at_fermi_level_with_spin_orbit_per_eV_per_atom": 0.19, "dimensions_of_bonding": 3, "is_polar": false, "nearest_neighbours_Å": {"Al–Si": 2.57, "Pt–Al": 2.59, "Mg–Pt": 2.71}, "neighbours": {"Mg": "1 Pt at 2.71 Å, 4 Si at 2.84 Å and 6 Al (2 at 3.06 and 4 at 3.09 Å)", "Pt": "6 Al at 2.59 Å and 3 Mg at 2.71 Å", "Al": "2 Si at 2.57 Å, 2 Pt at 2.59 Å, 2 Al at 2.87 Å and 6 Mg (2 at 3.06 and 4 at 3.09 Å)", "Si": "3 Al at 2.57 Å and 6 Mg at 2.84 Å"}, "shortest_distances_of_other_pairs_Å": {"Mg–Mg": 3.52, "Si–Si": 3.86, "Pt–Pt": 3.98}, "lowest_mixture_of_other_formulas": [{"formula": "Mg2Si", "space_group": "Fm-3m", "share_of_atoms": 0.5, "formation_energy_eV_per_atom": -0.204, "structure_is_from": "the Materials Project"}, {"formula": "PtAl4Si", "space_group": "P4/mmm", "share_of_atoms": 0.333, "formation_energy_eV_per_atom": -0.503, "structure_is_by_analogy": true}, {"formula": "PtAl2", "space_group": "Fm-3m", "share_of_atoms": 0.167, "formation_energy_eV_per_atom": -0.966, "structure_is_from": "the Materials Project"}], "energy_above_that_mixture_meV_per_atom": -10}, "structure": {"cell": {"a": 6.689, "c": 3.978}, "sites": [["Mg", "3f", 0.405, 0, 0], ["Pt", "1a", 0, 0, 0], ["Al", "3g", 0.7525, 0, 0.5], ["Si", "2d", "1/3", "2/3", 0.5]], "relaxed_in": "r²SCAN", "before_relaxation": {"source": "a calculated one from the Alexandria database", "space_group": "P-62m", "cell": {"a": 6.753, "c": 3.963}, "sites": [["Mg", "3f", 0.4041, 0, 0], ["Pt", "1a", 0, 0, 0], ["Al", "3g", 0.7496, 0, 0.5], ["Si", "2d", "1/3", "2/3", 0.5]]}}, "notes_on_the_results": {"notes": ["The relaxed crystal is itself among the listed phases, one from Alexandria.", "No moments survive from a start with parallel spins."]}, "run_times": {"relaxation_and_ground_state": ["The learned potential PET-MAD, first guess at the structure, which DFT may not use (9 atoms): 10 s on 4 vCPUs (Intel Xeon).", "r²SCAN single point, 4 runs (9 atoms): from 8 s (243 k-points, light settings) to 19 s (243 k-points, spin-polarised, light settings) on 4 vCPUs (AMD EPYC), summing to 55 s.", "r²SCAN relaxation (9 atoms, 324 k-points, 5 steps): 18 s on 4 vCPUs (AMD EPYC).", "r²SCAN relaxation (9 atoms, 832 k-points, 4 steps): 10 s on 16 vCPUs (AMD EPYC).", "r²SCAN single point with band energies (9 atoms, 360 k-points, bands at 144 k-points): 12 s on 16 vCPUs (AMD EPYC).", "r²SCAN single point with density of states (9 atoms, 200 k-points, 1,600-point k-mesh for the density of states): 21 s on 4 vCPUs (AMD EPYC).", "r²SCAN+SOC single point with density of states (9 atoms, 200 k-points, 1,600-point k-mesh for the density of states): 24 s on 16 vCPUs (AMD EPYC).", "Together these used 19 vCPU-minutes."]}}